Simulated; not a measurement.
{"title": "the dangling bond of (*C)₃Si• taking F from NF₃, on 4H-SiC(0001), with one H on each top Si atom", "sort": "a dangling bond's halogenation", "process": "chemical etching, by neutral molecules or atoms in a vacuum, with no ions, light or solvent", "equation": "(*C)₃Si• + NF₃(g) → (*C)₃SiF + NF₂(g)", "notation": "A star marks an atom that is bound to the rest of the solid, a dot a dangling bond, and (g) one molecule or atom in the gas.", "surface": "4H-SiC(0001), with one H on each top Si atom. On the reacting Si atom, H was taken off, which leaves a dangling bond.", "molecules": ["NF₃, nitrogen trifluoride"], "series": [{"series": "A dangling bond takes a halogen from a molecule (the surface: 4H-SiC(0001), with one H on each top Si atom; the site: 1; the atom's end groups: none; the atom's bonds to the solid: 3)", "what_changes": "the etchant", "here": "NF₃"}, {"series": "A dangling bond takes a halogen from a molecule (the etchant: NF₃; the atom's end groups: none; the atom's bonds to the solid: 3)", "what_changes": "the surface and its site", "here": "4H-SiC(0001), with one H on each top Si atom; site 1; (*C)₃Si"}], "method": {"slab": "The slab was cut from the bulk crystal, with 4 bilayers and an H-capped back. The lowest bilayer and its H are held. For this record DFT relaxed all but the 36 held atoms of the slab's 119 (Si₄₈C₄₈H₂₃), in a periodic cell of 10.65 by 10.65 Å at 120° (0.98 nm²) that is 27.5 Å high. The cell's sides and the held atoms' places were set beforehand, with our DFT code, another plane-wave PAW code.", "dft": "Plane-wave PAW DFT in VASP 6.6.1, with a cutoff of 500 eV, the Γ point alone, Gaussian smearing of 0.01 eV and a dipole correction. Each gas is one molecule in a box, at the same cutoff. The PAW datasets are VASP's C_GW_new, F_GW_new, H_GW, N_GW_new and Si, whose projectors are applied in real space on slabs. Structures were converged on r²SCAN+rVV10's own forces, to 0.03 eV/Å unless a doubt says otherwise, by our optimiser, in which a learned potential only chooses the next point. Each energy is then a single point from a fresh start, with its total moment held at a whole number. Where a closed shell on a slab had orbitals that polarise easily, or a narrow gap, a start with opposed moments was tried too, and a triplet if that won, if the gap was narrow or, in r²SCAN+rVV10, if one atom had filled and empty levels close together. A molecule with a small gap was tried at other total moments. Other methods began from r²SCAN+rVV10's moments, and on a slab kept an open shell's total. The lowest state is given, and that search can miss a lower one. The values in HSE06-D3(BJ), rev-vdW-DF2 and RPBE are such single points on r²SCAN+rVV10's structures, and not those methods' own minima or saddles. RPBE has no dispersion term, so can put a state that dispersion binds, as it does a large adsorbed molecule, far too high. Short launches in RPBE start each run, seed its spins, and print the charges of r²SCAN+rVV10's orbitals, which they then hold still. Their energies and forces, of which VASP can warn, aren't used. HSE06's exact exchange is on VASP's coarser grid (PRECFOCK = Fast), which by an estimate puts about 1% of such cases off by 0.02 to 0.05 eV, or over 10% of a small value.", "search": "Paths were searched with the potential PET-MAD (PET-MAD-S 1.6, learned from r²SCAN without spin), with D3(BJ) added. From 1 choice of reacting atoms it relaxed 112 poses with the bonds half made, tried to climb from 16 of them to saddles, and drove the bonds from 10 other starts, and found 12 paths, repeats included. 3 of the lowest paths were then tried in DFT. The record gives one that runs downhill from the gas if there is one, and otherwise the lowest, preferring those without side reactions. Each saddle has a negative curvature in DFT, and was followed down on both sides. A lower path, or another reaction altogether, may exist. Any barrier between the gas and the path's start wasn't searched for in DFT. Beside those counts, a second search from 36 new starts, with another learned potential, offered DFT one further path. The lowest product was also sought by a second search, from new starts.", "clusters": "A value “on a cluster” is the slab's in HSE06-D3(BJ), plus the named method's less HSE06-D3(BJ)'s on C3H9F3NSi, which is cut from each structure around the reacting atoms, with H on its 9 cut bonds. A gas is its own cluster. Those runs are PySCF's, all-electron and scalar-relativistic (X2C), with density fitting and no counterpoise correction. The functionals are in x2c-TZVPPall with added diffuse functions, and the VV10 and rVV10 terms are evaluated on densities that were converged without them. CCSD(T) is on restricted Hartree–Fock orbitals in x2c-TZVPPall, with a frozen core, and without the empty natural orbitals that MP2 and HSE06 hardly fill. MP2 adds those orbitals and the step to x2c-QZVPPall with diffuse functions, without extrapolating. Whatever the cluster leaves out, such as most of a molecule's binding by dispersion, stays the hybrid's. As a test of the cut, the change from r²SCAN+rVV10 to HSE06-D3(BJ) in the reaction energy differs by 0.02 eV between cluster and slab, or 1% of that value. In six steps of deposition, ωB97M-V's values on a cluster lay a mean 0.07 eV (6%) from its values on the whole slab in our DFT code, mostly binding more, and 0.19 eV (25%) for one adsorption.", "zero_point_terms": "They are harmonic, from the vibrations of 8 atoms at and around the reacting bonds, with all the others held. DFT's are from central differences of 0.03 Å, which soften the turning of an X–H, so that a free H₂'s or HF's reads up to about 200i cm⁻¹. "}, "known_errors": ["For five abstractions of H from silanes and germane by H or Br atoms in the gas, whose measured activation energies are 0.03 to 0.22 eV, r²SCAN+rVV10 and HSE06-D3(BJ) gave no barrier, and CCSD(T) on r²SCAN+rVV10's paths was 67% too low, so all missed our mark. These checks, and any counts of repeated searches, are from calculations in our DFT code, another code. The quickest 26 of 28 steps that were searched afresh in both codes had the same sort of outcome, though in one a search found only a part of the path. Their r²SCAN+rVV10 barriers and other energies differed by a mean 0.018 eV (under 2%), and by at most 0.05 eV but for two reaction energies (0.13 and 0.28 eV), whose searches probably found different products. The other 2 weren't compared.", "In a random 44 steps with a whole barrier, a harder search from another seed moved that by a mean 0.04 eV (3%), and lowered no highest saddle by over 0.05 eV, but in two it found only a barrier 0.3 or 0.5 eV (5 or 48%) higher. Of eight with a partial or stray path, it lowered one by 1.05 eV (75% of those barriers' mean). Of 11 with no barrier, it gave a saddle in one. ", "Energies are electronic ones, extrapolated to no smearing, with no zero-point, thermal or entropy terms and no spin–orbit coupling. They hold for this slab and coverage, and the slab's size wasn't varied for this case."], "doubts": ["Semilocal DFT spreads an unpaired electron too widely, which usually lowers a radical's barriers, and can remove them."], "reacting_bonds": {"mechanism_searched": "The reacting Si atom takes F from the molecule, whose rest leaves as a radical.", "site_and_mechanism": "directly", "bonds_to_form": ["Si85–F121"], "bonds_to_break": ["F121–N120"]}, "outcome": "One saddle was found on the path. The step's largest rise is from intermediate 2 to the products apart.", "values": [{"quantity": "barrier", "definition": "The energy of the saddle less that of the path's start.", "eV": {"r²SCAN+rVV10": 0.09, "CCSD(T) on a cluster": 0.31, "HSE06-D3(BJ)": 0.21, "rev-vdW-DF2": 0.03, "RPBE": 0.08, "ωB97M-V on a cluster": 0.28}, "agreement": "The slab's 3 methods with dispersion span 0.18 eV.", "zero_point_term_to_add_eV": {"r²SCAN+rVV10": -0.04}}, {"quantity": "saddle's energy from the gas", "definition": "The energy of the saddle less that of the reactants apart. It's negative where the saddle lies below the gas's level.", "eV": {"r²SCAN+rVV10": -0.06, "CCSD(T) on a cluster": 0.19, "HSE06-D3(BJ)": 0.08, "rev-vdW-DF2": -0.12, "RPBE": 0.13, "ωB97M-V on a cluster": 0.17}, "agreement": "The slab's 3 methods with dispersion disagree on the sign, and span 0.20 eV. RPBE, without dispersion, has the opposite sign to r²SCAN+rVV10. CCSD(T) on a cluster has the opposite sign to r²SCAN+rVV10. ωB97M-V on a cluster has the opposite sign to r²SCAN+rVV10.", "zero_point_term_to_add_eV": {"r²SCAN+rVV10": -0.03}}, {"quantity": "reverse barrier", "definition": "The energy of the saddle less that of intermediate 2.", "eV": {"r²SCAN+rVV10": 4.15, "CCSD(T) on a cluster": 4.58, "HSE06-D3(BJ)": 4.27, "rev-vdW-DF2": 3.77, "RPBE": 3.74, "ωB97M-V on a cluster": 4.55}, "agreement": "The slab's 3 methods with dispersion span 0.50 eV, or 12% of r²SCAN+rVV10's value.", "zero_point_term_to_add_eV": {"r²SCAN+rVV10": -0.03}}, {"quantity": "largest rise", "definition": "Each method's own largest rise from one state to a later one, between the reactants and the products, among the states that it calculated. In r²SCAN+rVV10 it's from intermediate 2 to the products apart.", "eV": {"r²SCAN+rVV10": 0.14, "CCSD(T) on a cluster": 0.31, "HSE06-D3(BJ)": 0.21, "rev-vdW-DF2": 0.12, "RPBE": 0.13, "ωB97M-V on a cluster": 0.28}, "agreement": "The slab's 3 methods with dispersion span 0.09 eV, or 64% of r²SCAN+rVV10's value.", "zero_point_term_to_add_eV": {"r²SCAN+rVV10": -0.02}}, {"quantity": "adsorption energy", "definition": "The energy of the path's start less that of the reactants apart. It's negative where the gas binds, before it reacts. Only places near the reacting sites were searched.", "eV": {"r²SCAN+rVV10": -0.15, "CCSD(T) on a cluster": -0.12, "HSE06-D3(BJ)": -0.13, "rev-vdW-DF2": -0.14, "RPBE": 0.05, "ωB97M-V on a cluster": -0.11}, "agreement": "The slab's 3 methods with dispersion agree on the sign, and span 0.02 eV, or 13% of r²SCAN+rVV10's value. RPBE, without dispersion, has the opposite sign to r²SCAN+rVV10.", "zero_point_term_to_add_eV": {"r²SCAN+rVV10": 0.01}}, {"quantity": "reaction energy", "definition": "The energy of the products apart less that of the reactants apart. It's negative where the step releases energy. The surface after was relaxed from this path's end, and may not be in its lowest form.", "eV": {"r²SCAN+rVV10": -4.07, "CCSD(T) on a cluster": -4.28, "HSE06-D3(BJ)": -4.07, "rev-vdW-DF2": -3.77, "RPBE": -3.66, "ωB97M-V on a cluster": -4.27}, "agreement": "The slab's 3 methods with dispersion agree on the sign, and span 0.30 eV, or 7% of r²SCAN+rVV10's value. RPBE, without dispersion, has the same sign as r²SCAN+rVV10.", "zero_point_term_to_add_eV": {"r²SCAN+rVV10": -0.02}}, {"quantity": "reaction energy before anything leaves", "definition": "The energy of the path's end less that of the reactants apart.", "eV": {"r²SCAN+rVV10": -4.2, "CCSD(T) on a cluster": -4.38, "HSE06-D3(BJ)": -4.18, "rev-vdW-DF2": -3.88, "RPBE": -3.6, "ωB97M-V on a cluster": -4.37}, "agreement": "The slab's 3 methods with dispersion agree on the sign, and span 0.32 eV, or 8% of r²SCAN+rVV10's value. RPBE, without dispersion, has the same sign as r²SCAN+rVV10.", "zero_point_term_to_add_eV": {"r²SCAN+rVV10": -0.01}}, {"quantity": "desorption energy of what leaves", "definition": "The energy of the products apart less that of the path's end. It includes the surface's relaxation afterwards, and no barrier to it was searched for.", "eV": {"r²SCAN+rVV10": 0.12, "CCSD(T) on a cluster": 0.1, "HSE06-D3(BJ)": 0.11, "rev-vdW-DF2": 0.11, "RPBE": -0.06, "ωB97M-V on a cluster": 0.1}, "agreement": "The slab's 3 methods with dispersion agree on the sign, and span 0.01 eV, or 8% of r²SCAN+rVV10's value. RPBE, without dispersion, has the opposite sign to r²SCAN+rVV10.", "zero_point_term_to_add_eV": {"r²SCAN+rVV10": -0.01}}], "rate_constants": {"about": "log₁₀ of rates in s⁻¹ over one saddle at one site, by harmonic transition-state theory. Each takes its method's energies, and r²SCAN+rVV10's quantum vibrations of the atoms that the zero-point terms cover, with those under 50 cm⁻¹ raised to that. The spread is that of the methods with dispersion. It isn't the whole error, since tunnelling, other paths, anharmonic motion and the other atoms' entropy are left out. None is given where a barrier is too low for the theory, or from a molecule that the method binds by under 3kT. They haven't been checked against measurements, and aren't rates of growth or etching.", "tables": [{"of": "From the gas over the saddle. It's for a free site and an ideal gas at 1 Torr, and holds while adsorbed molecules mostly desorb again. None is given where they would mostly fill the site.", "rates": [{"celsius": 25, "log10_per_second": {"r²SCAN+rVV10": 3.2, "CCSD(T) on a cluster": -1.0, "HSE06-D3(BJ)": 0.7, "rev-vdW-DF2": 4.2, "RPBE": -0.1, "ωB97M-V on a cluster": -0.6}, "spread_in_decades": 5.2}, {"celsius": 250, "log10_per_second": {"r²SCAN+rVV10": 3.1, "CCSD(T) on a cluster": 0.7, "HSE06-D3(BJ)": 1.7, "rev-vdW-DF2": 3.6, "RPBE": 1.2, "ωB97M-V on a cluster": 0.9}, "spread_in_decades": 2.9}, {"celsius": 600, "log10_per_second": {"r²SCAN+rVV10": 3.2, "CCSD(T) on a cluster": 1.8, "HSE06-D3(BJ)": 2.4, "rev-vdW-DF2": 3.6, "RPBE": 2.1, "ωB97M-V on a cluster": 1.9}, "spread_in_decades": 1.8}]}, {"of": "From the path's start over the saddle. The molecule can desorb instead, so this doesn't rank gases by how readily they react.", "rates": [{"celsius": 25, "log10_per_second": {"r²SCAN+rVV10": 11.2, "CCSD(T) on a cluster": 7.5, "HSE06-D3(BJ)": 9.1, "rev-vdW-DF2": null, "RPBE": null, "ωB97M-V on a cluster": 8.1}}, {"celsius": 250, "log10_per_second": {"r²SCAN+rVV10": 11.7, "CCSD(T) on a cluster": null, "HSE06-D3(BJ)": null, "rev-vdW-DF2": null, "RPBE": null, "ωB97M-V on a cluster": null}}]}, {"of": "Backwards from intermediate 2 over the saddle. The molecule can desorb instead, so this doesn't rank gases by how readily they react.", "rates": [{"celsius": 25, "log10_per_second": {"r²SCAN+rVV10": -57.3, "CCSD(T) on a cluster": -64.5, "HSE06-D3(BJ)": -59.3, "rev-vdW-DF2": -50.8, "RPBE": null, "ωB97M-V on a cluster": -64.1}, "spread_in_decades": 13.7}]}]}, "notes": ["Where two minima follow each other on the path, the saddle between them wasn't located. They can differ in conformation or in bonding.", "A separate search over sites and conformers found no product of this equation alone that lies more than 0.05 eV below this path's."], "states": {"about": "All of these are r²SCAN+rVV10's, unless a key names another method. An atom's number is its place in the cell, and a bonded neighbour is any atom within about 1.3 times the sum of the covalent radii, which at a saddle can be a mere contact. Energies count from the surface before the step, with any arriving gas far away. An imaginary wavenumber is from DFT's curvature along a direction that the optimiser's model gave, so its size is roughly a lower limit. An atom's moment is that within its Voronoi cell. A slab's gap and edges are those of the whole thin slab at its k-points, surface states and underside included, so they aren't the material's own. Where a molecule has no bound empty level, its LUMO is a state of its box. The dipole is the whole cell's, and is positive where its positive end is on top. Bader's charges are from VASP's smooth valence density, in basins that critic2 found, and in tests lay up to 0.23 e from those of our DFT code (about 6% of Si's, and 10% of H's). ", "in_order": [{"state": "the surface before the step", "is": "a minimum", "bonded_neighbours_Å": {"Si85": "C82 1.88, C73 1.88, C83 1.88"}, "bader_charges_e": {"Si85": 2.06}, "moments_muB": {"cell": 1.0, "Si85": 0.64}, "gap_eV": {"r²SCAN+rVV10": 1.74, "HSE06-D3(BJ)": 2.21}, "band_edges_from_the_vacuum_eV": {"r²SCAN+rVV10": {"highest_filled": -5.37, "lowest_empty": -3.63}, "HSE06-D3(BJ)": {"highest_filled": -5.63, "lowest_empty": -3.42}}, "dipole_e_Å": -1.04}, {"state": "the arriving gas", "is": "a molecule of NF₃", "lengths_Å": {"F121–N120": 1.38}, "bonded_neighbours_Å": {"N120": "F123 1.38, F122 1.38, F121 1.38", "F121": "N120 1.38"}, "bader_charges_e": {"N120": 0.9, "F121": -0.3}, "homo_lumo_gap_eV": {"r²SCAN+rVV10": 8.01, "HSE06-D3(BJ)": 9.67}}, {"state": "the path's start", "is": "a minimum", "energy_eV": -0.15, "lengths_Å": {"Si85–F121": 4.06, "F121–N120": 1.38}, "bonded_neighbours_Å": {"Si85": "C83 1.88, C73 1.88, C82 1.88", "N120": "F123 1.38, F121 1.38, F122 1.39", "F121": "N120 1.38"}, "bader_charges_e": {"Si85": 2.07, "N120": 0.89, "F121": -0.3, "sum over the atoms from the gas": -0.02}, "moments_muB": {"cell": 1.0, "Si85": 0.62}, "gap_eV": {"r²SCAN+rVV10": 1.72, "HSE06-D3(BJ)": 2.2}, "dipole_e_Å": -1.08}, {"state": "intermediate 1", "is": "a minimum", "energy_eV": -0.13, "lengths_Å": {"Si85–F121": 3.76, "F121–N120": 1.39}}, {"state": "the saddle", "is": "a saddle", "energy_eV": -0.06, "lengths_Å": {"Si85–F121": 2.71, "F121–N120": 1.49}, "angles_deg": {"N120–F121–Si85": 171}, "imaginary_wavenumber_per_cm": 253, "bonded_neighbours_Å": {"Si85": "C83 1.88, C82 1.88, C73 1.88", "N120": "F123 1.37, F122 1.37, F121 1.49", "F121": "N120 1.49"}, "bader_charges_e": {"Si85": 2.17, "N120": 0.84, "F121": -0.36}, "moments_muB": {"cell": 1.0, "Si85": 0.51, "N120": 0.11}, "gap_eV": {"r²SCAN+rVV10": 1.49, "HSE06-D3(BJ)": 1.93}, "dipole_e_Å": -1.04}, {"state": "intermediate 2", "is": "a minimum", "energy_eV": -4.21, "lengths_Å": {"Si85–F121": 1.61, "F121–N120": 2.96}, "bonded_neighbours_Å": {"Si85": "F121 1.61, C83 1.86, C82 1.86, C73 1.86", "N120": "F123 1.36, F122 1.36", "F121": "Si85 1.61"}, "bader_charges_e": {"Si85": 2.92, "N120": 0.63, "F121": -0.86}, "moments_muB": {"cell": 1.0, "N120": 0.79}, "gap_eV": {"r²SCAN+rVV10": 2.43, "HSE06-D3(BJ)": 3.3}, "dipole_e_Å": -1.15}, {"state": "the path's end", "is": "a minimum", "energy_eV": -4.2, "lengths_Å": {"Si85–F121": 1.61, "F121–N120": 4.24}, "bonded_neighbours_Å": {"Si85": "F121 1.61, C82 1.86, C83 1.86, C73 1.86", "N120": "F123 1.36, F122 1.36", "F121": "Si85 1.61"}, "bader_charges_e": {"Si85": 2.92, "N120": 0.63, "F121": -0.86}, "moments_muB": {"cell": 1.0, "N120": 0.79}, "gap_eV": {"r²SCAN+rVV10": 2.26, "HSE06-D3(BJ)": 3.11}, "dipole_e_Å": -1.13}, {"state": "the surface after the step", "is": "a minimum", "lengths_Å": {"Si85–F121": 1.61}, "bonded_neighbours_Å": {"Si85": "F121 1.61, C73 1.86, C82 1.86, C83 1.86", "F121": "Si85 1.61"}, "bader_charges_e": {"Si85": 2.92, "F121": -0.86}, "gap_eV": {"r²SCAN+rVV10": 2.82, "HSE06-D3(BJ)": 3.42}, "band_edges_from_the_vacuum_eV": {"r²SCAN+rVV10": {"highest_filled": -6.31, "lowest_empty": -3.49}, "HSE06-D3(BJ)": {"highest_filled": -6.71, "lowest_empty": -3.29}}, "dipole_e_Å": -1.14}, {"state": "the leaving gas", "is": "a molecule of NF₂", "bonded_neighbours_Å": {"N120": "F122 1.36, F123 1.36"}, "bader_charges_e": {"N120": 0.63}, "moments_muB": {"molecule": 1.0, "N120": 0.79}, "homo_lumo_gap_eV": {"r²SCAN+rVV10": 3.43, "HSE06-D3(BJ)": 5.02}}]}, "structures": {"about": "Positions in Å of the reacting groups and the atoms that hold them, with the vacuum along +z. The minima and saddles are r²SCAN+rVV10's. The slab is periodic in its plane, so two bonded atoms may be printed a cell apart.", "the path's start": "C73 -0.88 4.61 14.65; C82 -3.55 3.07 14.66; C83 -3.56 6.16 14.65; Si85 -2.66 4.61 15.25; N120 -3.38 3.59 18.78; F121 -3.94 4.81 19.10; F122 -4.12 2.73 19.58; F123 -2.18 3.65 19.47", "the saddle": "C73 -0.88 4.61 14.65; C82 -3.55 3.07 14.65; C83 -3.56 6.16 14.65; Si85 -2.66 4.62 15.23; N120 -1.93 3.78 19.27; F121 -2.31 4.17 17.88; F122 -3.16 3.43 19.78; F123 -1.72 5.01 19.83", "the path's end": "C73 -0.89 4.61 14.65; C82 -3.55 3.08 14.65; C83 -3.55 6.15 14.65; Si85 -2.66 4.61 15.23; N120 -4.32 1.45 19.13; F121 -2.67 4.61 16.84; F122 -5.67 1.63 19.22; F123 -3.84 2.72 19.15"}, "notes_on_the_results": {"doubts": ["It ends on a hexagonally stacked bilayer, which is one of this polytype's two sorts of terrace."]}, "run_times": ["search for the step's paths with the learned potential PET-MAD and D3(BJ) (123 atoms): 1,892 s on 16 vCPUs (AMD EPYC).", "starts for a second search with the learned potential PET-MAD and D3(BJ) (123 atoms): 425 s on 8 vCPUs (AMD EPYC).", "searches for saddles and their ends with a learned potential, and not DFT (123 atoms): 50 s on one shared H100.", "single points on a second search's paths with the learned potential PET-MAD and D3(BJ) (123 atoms): 57 s on 4 vCPUs (Intel Xeon).", "search for the lowest product with the learned potential PET-MAD and D3(BJ) (123 atoms): 151 s on 16 vCPUs (AMD EPYC).", "first guesses at the step's saddles with the learned potential PET-MAD and D3(BJ) (123 atoms): 407 s on 16 vCPUs (AMD EPYC).", "relaxations with a learned potential, and not DFT (120 atoms): 15 s on one shared H100.", "checks of the proposed structures with the learned potential PET-MAD and D3(BJ) (123 atoms): 37 s on 8 vCPUs (AMD EPYC).", "single points of a molecule or a capped cluster in HSE06-D3(BJ), ωB97M-V, r²SCAN+rVV10, in a triple-zeta basis, in PySCF, 8 runs (3 to 17 atoms): 16 to 293 s each on 8 vCPUs (AMD EPYC, Intel Xeon).", "CCSD(T) of a molecule or a capped cluster in a triple-zeta basis, with MP2 in a quadruple-zeta one, in PySCF, 5 runs (13 to 17 atoms): 183 to 2,986 s each on 16 vCPUs (AMD EPYC, Intel Xeon).", "CCSD(T) of a molecule or a capped cluster in a triple-zeta basis, with MP2 in a quadruple-zeta one, in PySCF, 3 runs (3 to 14 atoms): 25 to 78 s each on 8 vCPUs (AMD EPYC)."]}